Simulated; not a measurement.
{"formula": "Ba2AmSnO6", "space_group": "Fm-3m", "property": "magnetic ordering temperature, exchange couplings and magnons", "method": {"name": "r²SCAN fit to collinear orders' energies, with a classical Monte Carlo", "program": "The DFT code and UppASD 6.0.2", "known_error": "Our tests had too few crystals with such spins to give its error."}, "notes": ["The couplings are from the energies of collinear orders, with the relaxed crystal held. 10 runs were made, in cells of up to 40 atoms. The k-meshes have 32 to 64 points. The order's distortion, which is averaged out of the structure, is left out of these runs too. It lowers the calculated order, so the model can understate that order's stability and its ordering temperature.", "The Curie–Weiss temperature is much rougher than an ordering temperature, and can have the wrong sign where couplings compete.", "With the same couplings, quantum spins S would have mean-field and Curie–Weiss temperatures (S + 1)/S times as large as these classical ones.", "The remaining notes are on the crystal's structure and ground state.", "Nearly all the compounds of Am from which the hull is built are copies of like elements' compounds, so a missing competing phase is likelier than usual.", "A partly filled 5f shell has several states in r²SCAN, and a calculation can end in one that is up to 0.1 eV per atom above the lowest, with another gap and another ranking of the magnetic orders. In our tests against measurement, r²SCAN bound trivalent americium too weakly, by about 0.8 eV for each Am atom, and tetravalent by 0.4. So it can make americium divalent where it really isn't.", "r²SCAN puts the filled 5f levels of americium too high and the empty ones too low, so the real gap may be much wider than r²SCAN's, as it was by 1.5 to 2 eV in our tests of three dioxides.", "r²SCAN can choose the wrong magnetic order, or give one to a crystal that really has none."], "caution": "Some of these results are doubtful; see the notes after them.", "structure": {"cell": {"a": 8.531}, "sites": [["Ba", "8c", 0.25, 0.25, 0.25], ["Am", "4a", 0, 0, 0], ["Sn", "4b", 0.5, 0.5, 0.5], ["O", "24e", 0.2578, 0, 0]], "relaxed_in": "r²SCAN", "starting_structure": "a guess, made by putting other elements into another crystal's structure, with its cell estimated from like compounds, by learned potentials and a fit to DFT's volumes"}, "values": {"curie_temperature_K": null}, "ground_state": {"method": "r²SCAN", "program": "dft", "energy_above_hull_meV_per_atom": 0, "magnetic_order": "ferromagnetic"}, "notes_on_the_results": {"notes": ["The fit is too poor for any of the figures below to be given as a value. Such a misfit comes from couplings of more than two spins, from orbitals that are filled differently in different orders, or from longer couplings than could be fitted.", "They are fitted to E = −Σ J e·e over pairs of unit vectors, so a positive J favours parallel spins. There are 2 couplings, out to 8.5 Å, which take in those of longer bonds. Of the couplings, 1 is too small to tell from none, and taken as none. The fit misses the energies by 17 meV per spin, where those energies span 81 meV per spin. The spins are Am 5.0 μB, by the orders' net moments. Spin–orbit coupling is left out, and the functional describes the f moments of Am badly, so what follows may be far from the truth.", "The chief couplings in meV, each with the first atom's number of such neighbours: Am–Am +6.27 (12 at 6.03 Å).", "All of one atom's couplings add up to: Am +75.2 meV.", "In the model this order is stable against every small turn, so no spiral, canting or other order lies lower.", "In a classical Monte Carlo (UppASD) it orders at 233 K, against 291 K in mean field. The Curie–Weiss temperature is +291 K for these classical spins.", "Magnons, by UppASD's linear spin-wave theory without anisotropy: their band is 40 meV wide, and the stiffness D of ħω = Dq² is 182 meV Å². That is an exchange stiffness A of 2.4 pJ/m.", "The remaining notes are on the crystal's structure and ground state.", "The ground state's moments on americium are the spins alone, without the orbital moments that spin–orbit coupling brings. The real moments on americium, and their order, may be quite different, or they may vanish.", "A distortion to a lower symmetry strains the crystal by up to 0.8% and shifts atoms by up to 0.04 Å, which is averaged out in the structure that is given."]}, "run_times": {"this_property": ["r²SCAN single point, 4 runs (20 atoms, 64 k-points, spin-polarised): 50 s to 2.3 min each on 4 vCPUs (Intel Xeon), summing to 5.9 min.", "r²SCAN single point, 6 runs (40 atoms, spin-polarised): from 38 s (32 k-points) to 10 min (36 k-points) on 16 vCPUs (Intel Xeon), summing to 21 min.", "UppASD, classical Heisenberg Monte Carlo temperature scan with the model's ground state and spin waves (1 spin and 6 couplings per cell, supercells of some thousands of spins): 23 s on 16 vCPUs (AMD EPYC).", "Together these used 6.1 vCPU-hours."]}}